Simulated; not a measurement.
{"material": "amorphous SiO₂/largely crystalline HfO₂ with an oxide layer of 75% Ce and 25% Sc", "family": "dipole layers between amorphous silica and largely crystalline hafnia", "design": {"dopant": "Ce", "codopant": "Sc", "share": 25}, "added_cations_1e14_per_cm2": {"Ce": 5.44, "Sc": 1.81}, "method": "Learned potentials made this structure. NEP89 quenched the two films, and PET-MAD relaxed them, and then, with every mass set to 25 u, melted the middle of the stack at 5000 K, held it at 3200 K for 4.5 ps, cooled it to 1400 K in 9 ps and then to 100 K, and relaxed it. r²SCAN at 500 eV (PAW, Γ point, dipole correction) then relaxed it for up to 12 steps, towards 0.12 eV/Å. Atoms tagged 0 stayed where the potentials put them, and those tagged 2 moved as one body. The undoped stacks' and crystalline oxides' values were calculated beforehand in the DFT code, with the same PAW files. A threshold shift is the vacuum step of a blank, which is the same stack with a layer of HfO₂, less this stack's.", "check_against_measurements": "This method missed its check: for six elements, differences between mean shifts were 0.32 V off, where 0.25 was allowed and predicting no change gives 0.44. That supports a large change's direction, and not its size. The other quantities are unchecked. No measured shift was compared for Ce. Measured with Sc alone, in other stacks: −0.05 V for a whole film of its oxide, with fixed charge taken out (Adachi et al., ECS Transactions 11(4), 157, 2007).", "limits": "There is no silicon channel, gate metal or fixed charge, and the layer was put at the interface by hand. The potentials have no explicit long-range electrostatics. PET-MAD's energies favour large dipoles more than r²SCAN's do, so it probably exaggerates differences between layers. The slab's free faces can set its gap. The melt's height is fixed by an assumed volume for each oxide, which the added thickness mostly repeats.", "note": "This is one small glass. Its step scatters from glass to glass by 0.6 to 1.2 V, depending on the layer, so only the mean of many is a prediction. A state's shares are as the DFT code divides it among the atoms, and another division would give other shares.", "zero_of_the_shifts": "The blank only adds HfO₂ to HfO₂, which should shift nothing, yet its vacuum step lies 0.26 ± 0.05 V from that of the stack with no layer, for an unknown cause. So the zero of these shifts is unsure by about that much, and those from the blank were mostly more negative than the measured ones.", "threshold_shift_of_all_cells_V": {"mean": -0.376, "standard_error": 0.057, "cells": 125, "mean_from_the_stack_with_no_layer": -0.111}, "r2SCAN": {"vacuum_step_hafnia_less_silica_eV": -0.986, "slab_gap_eV": 1.283, "highest_filled_state_shares": {"O": 0.94, "Si": 0.0, "Hf": 0.04, "Sc": 0.0, "Ce": 0.02}, "lowest_empty_state_shares": {"O": 0.03, "Si": 0.0, "Hf": 0.0, "Sc": 0.0, "Ce": 0.96}, "threshold_shift_V": -0.855, "largest_force_left_eV_per_angstrom": 0.16, "dopants": {"Ce": {"effective_coordination_number": 5.76, "oxygen_bond_angstrom": 2.281, "share_of_its_oxygens_on_Si": 0.38, "share_of_its_oxygens_on_Hf": 0.69}, "Sc": {"effective_coordination_number": 4.37, "oxygen_bond_angstrom": 2.049, "share_of_its_oxygens_on_Si": 0.44, "share_of_its_oxygens_on_Hf": 0.22}}, "Si_O_Si_bridges": 40, "oxygens_on_one_Si": 16, "O_O_bonds": 0}, "structure_from_the_learned_potentials": {"cell_angstrom": [10.5, 10.5, 29.0], "elements": "O Si O Si O O Si Si O Si O Si O O O O Si O O O O Si Si O O O Si O O O O O Si O O O O Si O O O O Si O O Si Si Si O O O Si O O Si O O O O O O Si Si O O O O O Si Si Si Si O Hf O O Hf O O O Hf Hf O O O Hf O Hf O Hf O O Hf O O O O Hf O O O O O Hf Hf O O Hf Hf O O Hf Hf O Hf O O Hf O O O O O O O O Hf O Hf O Hf O O O O O O Hf O O O Hf Hf Hf O O O O Sc Ce O Ce Ce O Ce O O O O O O Ce Sc Ce O O O", "tags": "00111000011111000101011110011001010101110110101111110011011000000000001111222222211212111121222212111111212122222222212111122221112212121111211111111111111111111111111", "positions_angstrom": [[10.264, 2.8, 5.356], [2.263, 7.018, 6.9], [5.54, 4.75, 12.249], [8.164, 0.09, 14.805], [3.017, 10.47, 15.317], [3.798, 2.827, 8.145], [10.419, 5.594, 7.396], [8.931, 3.667, 5.864], [3.517, 6.931, 5.897], [8.458, 8.063, 16.392], [4.589, 1.221, 9.98], [3.63, 2.484, 9.724], [8.564, 4.176, 11.361], [4.079, 9.103, 9.739], [2.628, 7.058, 8.481], [5.298, 7.05, 7.721], [6.586, 6.3, 8.313], [7.657, 6.392, 12.656], [7.691, 7.498, 8.378], [9.204, 6.552, 10.56], [1.378, 5.684, 6.717], [1.532, 1.176, 11.668], [6.662, 0.61, 12.261], [9.061, 2.307, 9.708], [0.403, 0.326, 10.842], [4.754, 1.205, 6.204], [3.985, 2.627, 6.541], [6.231, 10.115, 10.998], [8.987, 1.62, 17.664], [5.816, 10.239, 8.174], [1.142, 0.468, 5.986], [7.394, 7.077, 17.078], [9.658, 3.0, 8.426], [2.264, 2.071, 10.478], [2.437, 2.69, 5.992], [2.954, 4.189, 13.967], [10.167, 6.987, 8.172], [8.864, 5.667, 11.858], [4.089, 3.909, 10.344], [7.444, 10.213, 13.38], [7.506, 3.908, 5.078], [1.596, 8.448, 10.436], [5.194, 10.262, 9.719], [3.308, 9.922, 7.296], [2.366, 0.09, 12.504], [5.055, 7.336, 6.134], [0.534, 9.562, 9.87], [9.098, 7.507, 9.251], [6.178, 5.749, 9.812], [7.841, 1.628, 11.813], [9.518, 8.974, 9.731], [5.573, 4.452, 10.647], [1.452, 8.335, 6.392], [1.031, 9.946, 8.392], [3.038, 7.844, 9.905], [6.541, 3.217, 10.185], [5.306, 8.948, 5.91], [3.758, 7.002, 11.089], [5.515, 1.494, 12.989], [5.923, 6.235, 5.268], [10.247, 4.506, 8.578], [1.723, 9.815, 6.971], [6.281, 4.722, 5.84], [6.855, 5.044, 7.329], [4.933, 3.802, 5.912], [8.547, 2.899, 7.247], [9.44, 5.187, 6.174], [0.447, 2.175, 7.841], [0.943, 2.064, 6.271], [4.836, 10.209, 6.868], [2.983, 5.554, 14.88], [7.986, 2.822, 10.776], [3.802, 7.602, 19.975], [0.804, 7.395, 16.663], [0.526, 6.442, 23.858], [0.521, 8.883, 23.92], [9.275, 2.495, 23.497], [2.272, 6.491, 21.9], [4.021, 6.44, 23.857], [2.273, 1.243, 21.916], [2.272, 7.737, 23.489], [5.811, 4.118, 19.454], [7.335, 5.198, 20.334], [9.272, 9.216, 22.107], [8.052, 7.582, 19.705], [5.774, 2.495, 23.497], [2.393, 1.073, 17.967], [7.753, 2.95, 16.596], [6.952, 3.904, 14.789], [2.483, 5.942, 19.61], [5.769, 6.495, 21.899], [9.247, 7.058, 15.353], [0.525, 5.078, 22.382], [2.272, 3.961, 22.1], [7.523, 8.884, 23.922], [0.523, 3.64, 23.916], [8.892, 4.025, 18.648], [9.272, 7.739, 23.49], [1.161, 8.668, 15.087], [3.842, 0.128, 20.257], [7.651, 0.188, 20.234], [5.732, 9.181, 19.174], [6.259, 6.549, 14.731], [9.148, 5.947, 19.599], [4.023, 10.33, 22.398], [4.43, 2.541, 19.345], [9.275, 6.491, 21.903], [5.454, 6.672, 16.603], [7.524, 10.331, 22.4], [5.774, 3.966, 22.102], [7.524, 1.198, 23.875], [2.273, 2.493, 23.498], [0.523, 10.33, 22.398], [9.276, 3.961, 22.098], [7.526, 5.078, 22.379], [0.526, 1.196, 23.874], [4.021, 8.882, 23.918], [0.246, 3.915, 17.739], [4.024, 1.196, 23.873], [7.276, 1.295, 15.47], [5.558, 6.08, 18.56], [4.676, 8.457, 16.591], [0.556, 5.491, 20.276], [5.774, 9.22, 22.11], [7.526, 3.64, 23.912], [5.773, 1.247, 21.916], [5.772, 7.738, 23.489], [10.316, 5.976, 17.845], [8.92, 1.762, 19.67], [4.754, 9.041, 13.575], [4.022, 5.077, 22.381], [2.272, 9.216, 22.107], [4.078, 4.94, 20.323], [9.274, 1.242, 21.917], [7.028, 2.49, 19.722], [7.521, 6.443, 23.853], [9.704, 8.701, 17.178], [1.937, 1.438, 19.876], [0.585, 0.14, 20.261], [9.72, 0.427, 14.846], [4.022, 3.638, 23.914], [8.102, 5.604, 14.554], [5.743, 0.775, 19.607], [6.114, 7.415, 19.968], [7.643, 9.288, 15.671], [6.089, 3.684, 17.478], [5.143, 0.693, 17.574], [4.522, 2.268, 15.396], [2.655, 9.131, 13.81], [0.71, 3.658, 14.229], [1.455, 5.672, 15.476], [0.83, 0.142, 16.323], [3.72, 2.804, 17.234], [0.845, 2.274, 12.681], [3.527, 9.067, 18.506], [2.428, 6.963, 17.89], [1.124, 2.736, 16.187], [3.377, 6.888, 14.043], [0.379, 2.649, 19.45], [9.779, 5.302, 13.192], [9.295, 4.1, 15.852], [5.253, 7.16, 12.737], [5.219, 3.31, 13.829], [5.114, 0.018, 15.456], [2.208, 4.263, 18.32], [4.08, 5.23, 16.054], [1.516, 9.187, 17.626]]}, "structure_after_r2SCAN": {"cell_angstrom": [10.5, 10.5, 29.0], "elements": "O Si O Si O O Si Si O Si O Si O O O O Si O O O O Si Si O O O Si O O O O O Si O O O O Si O O O O Si O O Si Si Si O O O Si O O Si O O O O O O Si Si O O O O O Si Si Si Si O Hf O O Hf O O O Hf Hf O O O Hf O Hf O Hf O O Hf O O O O Hf O O O O O Hf Hf O O Hf Hf O O Hf Hf O Hf O O Hf O O O O O O O O Hf O Hf O Hf O O O O O O Hf O O O Hf Hf Hf O O O O Sc Ce O Ce Ce O Ce O O O O O O Ce Sc Ce O O O", "tags": "00111000011111000101011110011001010101110110101111110011011000000000001111222222211212111121222212111111212122222222212111122221112212121111211111111111111111111111111", "positions_angstrom": [[10.264, 2.8, 5.356], [2.263, 7.018, 6.9], [5.514, 4.841, 12.195], [8.007, 0.218, 14.86], [2.895, 10.528, 15.25], [3.798, 2.827, 8.145], [10.419, 5.594, 7.396], [8.931, 3.667, 5.864], [3.517, 6.931, 5.897], [8.347, 8.085, 16.244], [4.491, 1.199, 9.972], [3.584, 2.499, 9.71], [8.491, 4.194, 11.486], [4.117, 9.062, 9.773], [2.628, 7.058, 8.481], [5.298, 7.05, 7.721], [6.586, 6.3, 8.313], [7.569, 6.514, 12.571], [7.691, 7.498, 8.378], [9.161, 6.512, 10.492], [1.378, 5.684, 6.717], [1.419, 1.28, 11.589], [6.602, 0.705, 12.233], [9.073, 2.368, 9.741], [0.346, 0.351, 10.788], [4.754, 1.205, 6.204], [3.985, 2.627, 6.541], [6.214, 10.178, 10.987], [9.283, 1.95, 17.406], [5.816, 10.239, 8.174], [1.142, 0.468, 5.986], [7.343, 6.818, 16.53], [9.658, 3.0, 8.426], [2.177, 2.147, 10.405], [2.437, 2.69, 5.992], [2.717, 4.37, 13.638], [10.167, 6.987, 8.172], [8.776, 5.739, 11.83], [4.08, 3.906, 10.333], [7.2, 10.323, 13.475], [7.506, 3.908, 5.078], [1.601, 8.482, 10.447], [5.172, 10.28, 9.708], [3.308, 9.922, 7.296], [2.294, 0.264, 12.465], [5.055, 7.336, 6.134], [0.517, 9.569, 9.86], [9.091, 7.512, 9.228], [6.173, 5.753, 9.8], [7.87, 1.622, 11.822], [9.512, 8.965, 9.732], [5.558, 4.46, 10.624], [1.452, 8.335, 6.392], [1.031, 9.946, 8.392], [3.015, 7.846, 9.882], [6.536, 3.215, 10.202], [5.306, 8.948, 5.91], [3.699, 6.92, 11.007], [5.477, 1.674, 12.86], [5.923, 6.235, 5.268], [10.247, 4.506, 8.578], [1.723, 9.815, 6.971], [6.281, 4.722, 5.84], [6.855, 5.044, 7.329], [4.933, 3.802, 5.912], [8.547, 2.899, 7.247], [9.44, 5.187, 6.174], [0.447, 2.175, 7.841], [0.943, 2.064, 6.271], [4.836, 10.209, 6.868], [2.778, 5.712, 14.56], [7.984, 2.845, 10.809], [3.619, 7.78, 19.689], [0.66, 7.525, 16.45], [0.349, 6.568, 23.558], [0.344, 9.01, 23.62], [9.099, 2.622, 23.197], [2.095, 6.617, 21.599], [3.844, 6.567, 23.556], [2.096, 1.37, 21.615], [2.095, 7.863, 23.188], [5.67, 4.252, 19.184], [7.265, 5.156, 20.053], [9.095, 9.342, 21.806], [7.762, 7.642, 19.356], [5.598, 2.622, 23.197], [2.158, 1.275, 17.793], [7.591, 3.184, 16.625], [6.824, 4.081, 14.79], [2.292, 6.089, 19.322], [5.592, 6.621, 21.599], [9.226, 7.33, 15.08], [0.348, 5.205, 22.081], [2.096, 4.088, 21.8], [7.347, 9.01, 23.622], [0.346, 3.767, 23.616], [8.552, 4.397, 18.049], [9.096, 7.866, 23.19], [0.996, 8.862, 14.908], [3.645, 0.288, 19.965], [7.485, 0.252, 19.982], [5.548, 9.385, 18.874], [5.995, 6.629, 14.457], [8.955, 6.095, 19.244], [3.846, 10.457, 22.098], [4.285, 2.681, 19.162], [9.099, 6.618, 21.603], [5.239, 6.684, 16.38], [7.347, 10.458, 22.1], [5.598, 4.093, 21.802], [7.347, 1.325, 23.574], [2.097, 2.62, 23.198], [0.346, 10.457, 22.098], [9.1, 4.088, 21.798], [7.35, 5.204, 22.079], [0.35, 1.323, 23.574], [3.844, 9.008, 23.618], [0.034, 3.926, 17.481], [3.847, 1.322, 23.573], [7.158, 1.418, 15.567], [5.439, 6.264, 18.344], [4.615, 8.51, 16.381], [0.37, 5.676, 19.999], [5.597, 9.346, 21.81], [7.35, 3.767, 23.612], [5.597, 1.374, 21.615], [5.595, 7.864, 23.188], [10.316, 6.0, 17.572], [8.99, 1.525, 19.414], [4.613, 9.208, 13.426], [3.846, 5.204, 22.081], [2.095, 9.343, 21.807], [3.907, 5.103, 20.016], [9.097, 1.369, 21.617], [6.999, 2.475, 18.903], [7.344, 6.57, 23.552], [9.485, 8.553, 17.254], [1.796, 1.832, 19.641], [0.316, 0.471, 19.892], [9.551, 0.528, 14.743], [3.846, 3.765, 23.614], [7.975, 5.801, 14.534], [5.579, 0.92, 19.296], [5.826, 7.656, 19.745], [7.523, 9.398, 15.735], [5.732, 3.96, 17.195], [4.849, 0.824, 17.327], [4.325, 2.356, 15.143], [2.528, 9.209, 13.667], [0.518, 3.829, 14.017], [1.286, 5.859, 15.192], [0.776, 0.364, 16.084], [3.528, 2.974, 16.96], [0.636, 2.364, 12.524], [3.331, 9.287, 18.187], [2.351, 7.074, 17.575], [1.119, 2.891, 15.933], [3.209, 7.075, 13.802], [0.108, 2.944, 19.381], [9.72, 5.52, 13.142], [9.22, 4.178, 15.566], [5.196, 7.295, 12.569], [5.167, 3.481, 13.739], [5.006, 0.137, 15.225], [2.04, 4.257, 18.163], [3.872, 5.315, 15.721], [1.284, 9.332, 17.442]]}, "run_times": ["melt and quench of 2 cells with the learned potential PET-MAD, 64 runs (167 atoms): 2,553 to 7,236 s each on 4 vCPUs (AMD EPYC, Intel Xeon).", "r²SCAN relaxation, 128 runs (167 atoms): 514 to 8,829 s each on 16 vCPUs (AMD EPYC, Intel Xeon).", "HSE06 single point, 4 runs (167 atoms): 463 to 1,348 s each on 16 vCPUs (AMD EPYC, Intel Xeon)."]}